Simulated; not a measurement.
{"formula": "C12H12Ag2CoN8", "space_group": "P-42_1c", "property": "effective masses", "method": {"name": "r²SCAN+rVV10 without spin–orbit coupling or phonons, as the bare bands' conductivity masses, averaged over each edge's carriers at 300 K", "program": "The DFT code and BoltzTraP2 26.3.1"}, "notes": ["A carrier's mass is the harmonic mean over directions.", "The distance to the next band is the least at one k-point, among the states within 0.1 eV of the edge.", "A density-of-states mass is that of one band with both spins which would hold as many carriers.", "The moments are held in their order, which a real crystal may have lost at 300 K. Another order, even of nearly the same energy, can halve or double a heavy mass.", "Values are capped at 50 mₑ. A heavier mass is only rough, and the interpolation's noise can make it far too light.", "The remaining notes are on the crystal's structure and ground state.", "Without a U, the gap in r²SCAN+rVV10 of a compound with moments on an open d shell can be several times too narrow.", "r²SCAN+rVV10 can choose the wrong magnetic order, or give one to a crystal that really has none."], "caution": "Some of these results are doubtful; see the notes after them.", "structure": {"cell": {"a": 11.271, "c": 5.965}, "sites": [["Ag", "4d", 0, 0.5, 0.1468], ["Co", "2a", 0, 0, 0], ["C", "8e", 0.0159, 0.2444, 0.8136], ["C", "8e", 0.1267, 0.8536, 0.6567], ["C", "8e", 0.1225, 0.7427, 0.5628], ["N", "8e", -0.0388, 0.1389, 0.8157], ["N", "8e", 0.0315, 0.6809, 0.6631], ["H", "8e", 0.0722, 0.1841, 0.3792], ["H", "8e", 0.0908, 0.2661, 0.919], ["H", "8e", 0.1766, 0.7042, 0.4327]], "relaxed_in": "r²SCAN+rVV10", "starting_structure": "a measured one from the Crystallography Open Database"}, "values": {"electron_mass_mₑ": "over 50", "electron_masses_by_direction_mₑ": {"in the ab plane": "over 50", "along c": "over 50"}, "electron_density_of_states_mass_mₑ": 20, "effective_density_of_conduction_states_at_300_K_per_cm3": 2.3e+21, "conduction_bottom_at": "Γ", "distance_to_the_next_conduction_band_of_its_spin_eV": 0.0, "distance_to_the_conduction_bottom_of_the_other_spin_eV": 1.26, "hole_mass_mₑ": 48, "hole_masses_by_direction_mₑ": {"in the ab plane": "over 50", "along c": 32}, "hole_density_of_states_mass_mₑ": 12, "effective_density_of_valence_states_at_300_K_per_cm3": 1e+21, "valence_top_at": "Γ", "distance_to_the_next_valence_band_of_its_spin_eV": 0.0, "distance_to_the_valence_top_of_the_other_spin_eV": 0.09}, "ground_state": {"method": "r²SCAN+rVV10", "program": "dft", "energy_above_hull_meV_per_atom": 195, "magnetic_order": "ferromagnetic", "kind_of_order_is_decided_in_this_method": false}, "notes_on_the_results": {"notes": ["Electrons, whose edge lies at Γ: 52 mₑ in the ab plane and 120 along c, with a harmonic mean of 65. Their density-of-states mass, that of one band with both spins which would hold as many carriers as all their valleys do, is 20.4 mₑ. Two bands of one spin meet at the edge, to within 5 meV. The other spin's edge lies about 1.26 eV higher.", "Holes, whose edge lies at Γ: 64 mₑ in the ab plane and 32.1 along c, with a harmonic mean of 47.9. Their density-of-states mass, that of one band with both spins which would hold as many carriers as all their valleys do, is 11.7 mₑ. At the edge's own wavevector, the next band of its spin lies 0.01 eV lower. Among the states within 0.1 eV of the edge, that vertical distance falls to zero. The other spin's edge lies about 0.09 eV lower.", "The gap of these bands, 2.57 eV, is well under HSE06's, 4.43, but HSE06 can overstate the gaps of such compounds, so either may be the nearer.", "The remaining notes are on the crystal's structure and ground state.", "The crystal's relaxation moved far from the starting structure.", "The magnetic order is undecided, since the lowest states are too close to rank with confidence."], "on_the_method": {"known_error": "We have no test on magnets or on bands as narrow as its electrons' and holes', whose masses depend strongly on the functional, and whose real carriers often hop as small polarons."}}, "run_times": {"this_property": ["r²SCAN+rVV10 single point with band energies, 6 runs (70 atoms, 72 k-points, spin-polarised): from 46 s (bands at 2 k-points) to 6.2 min (bands at 320 k-points) on 16 vCPUs (AMD EPYC), summing to 17 min.", "BoltzTraP2, band interpolation and Boltzmann transport (70 atoms, 14 bands, 127 irreducible k-points): 3 s on 4 vCPUs (AMD EPYC).", "Together these used 4.6 vCPU-hours."]}}